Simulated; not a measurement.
{"formula": "C14H23NOSi", "space_group": "P-1", "property": "band gap under pressure", "method": {"name": "r²SCAN+rVV10, from cells of slightly less and more volume with the shape and atoms relaxed, at 0 K", "program": "dft", "known_error": "In our tests of r²SCAN on nine mostly stiff crystals without moments, the gap's dE/d ln V was on average 1.0 eV from the measured one and its dE/dP 7 meV per GPa, though a soft crystal's error per GPa can be many times that."}, "notes": ["The remaining notes are on the crystal's structure and ground state.", "In a crystal of molecules, the gap in r²SCAN+rVV10 was typically 35 to 45% narrower than by G₀W₀ in our tests."], "caution": "Some of these results are doubtful; see the notes after them.", "structure": {"cell": {"a": 6.55, "b": 9.323, "c": 12.055, "alpha": 107.31, "beta": 102.81, "gamma": 98.02}, "sites": [["N", "2i", 0.1533, 0.2709, 0.0158], ["H", "2i", -0.0052, 0.3626, 0.4956], ["H", "2i", 0.0172, 0.155, 0.3271], ["H", "2i", 0.0606, 0.8747, 0.4504], ["H", "2i", 0.0814, 0.9413, 0.8315], ["H", "2i", 0.134, 0.5388, 0.1579], ["H", "2i", 0.1323, 0.4697, 0.3417], ["H", "2i", 0.1239, 0.2256, 0.2254], ["H", "2i", 0.1703, 0.6588, 0.8501], ["H", "2i", 0.2053, 0.1741, 0.5425], ["H", "2i", 0.201, 0.1067, 0.7267], ["H", "2i", 0.259, 0.6651, 0.3823], ["H", "2i", 0.2395, 0.9253, 0.0278], ["H", "2i", 0.2465, 0.6013, 0.6467], ["H", "2i", 0.2587, 0.5556, 0.9449], ["H", "2i", 0.3871, 0.4569, 0.5974], ["H", "2i", 0.3613, 0.9525, 0.6168], ["H", "2i", 0.4471, 0.09, 0.1085], ["H", "2i", 0.4356, 0.7754, 0.6067], ["H", "2i", 0.461, 0.1082, 0.4687], ["H", "2i", 0.4584, 0.3448, 0.8761], ["H", "2i", 0.4894, 0.9065, 0.1081], ["H", "2i", 0.4884, 0.4186, 0.178], ["H", "2i", 0.4919, 0.6987, 0.2661], ["Si", "2i", 0.2758, 1.008, 0.248], ["C", "2i", -0.0186, 0.4281, 0.7916], ["C", "2i", 0.0118, 0.2666, 0.7926], ["C", "2i", 0.0571, 0.3695, 0.5896], ["C", "2i", 0.063, 0.1215, 0.2427], ["C", "2i", 0.105, 0.5825, 0.3403], ["C", "2i", 0.0905, 0.2112, 0.5926], ["C", "2i", 0.0923, 0.2717, 0.9185], ["C", "2i", 0.1788, 0.2197, 0.7236], ["C", "2i", 0.1967, 0.5454, 0.85], ["C", "2i", 0.2709, 0.488, 0.6484], ["C", "2i", 0.3715, 0.9788, 0.1105], ["C", "2i", 0.3587, 0.4972, 0.7798], ["C", "2i", 0.392, 0.3388, 0.7826], ["C", "2i", 0.5052, 0.1057, 0.3861], ["O", "2i", 0.1884, 0.8391, 0.2624]], "relaxed_in": "r²SCAN+rVV10", "starting_structure": "a measured one from the Crystallography Open Database"}, "values": {"gap_slope_with_pressure_meV_per_GPa": null, "gap_slope_with_log_volume_eV": null, "least_direct_gap_slope_with_log_volume_eV": null, "hydrostatic_bulk_modulus_GPa": null}, "ground_state": {"method": "r²SCAN+rVV10", "program": "dft", "energy_above_hull_meV_per_atom": 148, "band_gap_eV": 5.38, "magnetic_order": "none"}, "notes_on_the_results": {"notes": ["Under pressure the structure rearranges, with atoms moving by up to 0.22 Å, so the numbers that follow may be far off, and don't count as results. With 2% less and more volume (steps of 0.02 in ln V), and the shape and atoms relaxed, the pressure changes by +0.18 and −0.17 GPa, which is a bulk modulus of 8.7 GPa. Each 1% of volume changes a by 0.36%, b by 0.33% and c by 0.26%, and the angles too. The r²SCAN+rVV10 gap changes by +9 meV when squeezed and by −13 meV when stretched, so dE/d ln V is −0.55 eV and dE/dP is 63.3 meV per GPa. The least direct gap changes by −24 meV when squeezed and by +23 meV when stretched, so its dE/d ln V is 1.18 eV and its dE/dP is −134.8 meV per GPa.", "The remaining notes are on the crystal's structure and ground state.", "Its volume ends 7% smaller than in the measured structure from which it began. The calculation leaves out thermal and zero-point expansion."]}, "run_times": {"this_property": ["r²SCAN+rVV10 relaxation in a fixed cell, 11 runs (80 atoms, 72 k-points): from 34 s (1 step) to 3.9 min (9 steps) on 16 vCPUs (Intel Xeon), summing to 27 min.", "r²SCAN+rVV10 single point with band energies, 3 runs (80 atoms, 16 k-points): from 10 s to 30 s (both of those: bands at 44 k-points) on 16 vCPUs, summing to 52 s.", "Together these used 7.5 vCPU-hours."]}}